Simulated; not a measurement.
{"material": "monolayer InSe on Y(0001)", "family": "contacts to monolayer semiconductors", "design": {"channel": "InSe", "contact": "Y", "face": null}, "system": "monolayer InSe on Y(0001)", "channel": "InSe", "contact": "Y", "contact_structure": "hcp", "contact_face": "(0001)", "method": "One unstrained sheet on a slab of the contact, relaxed in r²SCAN+rVV10 by our DFT code, with 0.1 eV of Gaussian smearing, from a structure that the learned potential PET-MAD had chosen and relaxed. The free sheet's HSE06 band edges, with spin–orbit shifts from r²SCAN in VASP, are placed by the electrostatic potential at the sheet's innermost atoms. The values are the cells' weighted mean.", "check_against_measurements": {"summary": "Against published spectra of 18 monolayers on clean conductors (such as those of Bruix et al.), hole barriers were 0.20 eV off (root mean square, and 0.64 at worst), and the change from one channel to another 0.13 eV off, while three monolayer transistors' electron barriers (Xing et al. and Liu et al.) were 0.16 to 0.63 eV under the calculated ones. The change from one contact to another is much less sure: in those spectra it was 0.23 eV off, no better than predicting no change (0.20), and in devices, mostly of thicker flakes that were calculated as one sheet, it was 0.34 eV off against 0.42, a gain that rests on one laboratory's series, with only 5 of 14 large calculated changes measured at half their size or more. One more measured contact gave no result, as its relaxation didn't settle. A later comparison, with one spectrum each of MoSSe, WSSe, PtTe₂, phosphorene, arsenene and PbI₂ (such as that of Sakano et al.), was worse: their hole barriers were 0.38 eV off (0.73 for phosphorene), and a change of channel 0.41 eV, against 0.73 for predicting none. Beyond those, only the dichalcogenides of Mo and W, PtSe₂, InSe and GaSe were compared. The other properties, the metallic compounds and most of the other contacts weren't.", "properties": {"electron barrier": {"bar": "missed, with an error of 0.23 eV in a change of contact in spectra, against 0.20 for predicting no change, though it met the bar in devices and, over all the spectra, for a change of channel", "least_change_taken_as_resolved": "0.45 eV"}, "hole barrier": {"bar": "missed, with an error of 0.23 eV in a change of contact in spectra, against 0.20 for predicting no change, though it met the bar in devices and, over all the spectra, for a change of channel", "least_change_taken_as_resolved": "0.45 eV"}}, "failed": {"a barrier's change between two contacts, against spectra": "an error in a change of 0.23 eV, against a bar of 0.40 and 0.20 for predicting no change, though it beat that against devices"}}, "limits": "This is an ideal, clean and static contact to an undoped sheet, unlike a metal that is evaporated straight onto one. The free sheet's edges are moved rigidly, which leaves out the contact's screening of the gap and the mixing of their states. Barriers read from transistors can be far lower. Only pure Fe, Co and Ni have spin, and no charge density wave is looked for, though a contact's free top layer can relax into one. The sheet can shift one thin slab's work function by up to about 0.3 eV.", "caution": "Some of these results are doubtful; see the notes after them.", "definitions": "The electron barrier is the sheet's conduction edge less the Fermi level, and the hole barrier the Fermi level less its valence edge. The spacing is between the two facing planes of atoms. The work of separation parts the two without letting either relax.", "free_sheet": {"structure": "GaSe type", "lattice_A": [4.007, 4.007], "ionisation_energy_eV": 6.473, "electron_affinity_eV": 4.061}, "values": {"electron_barrier_eV": 0.88, "hole_barrier_eV": 1.532, "work_function_of_slab_underside_eV": 3.326, "vacuum_level_change_on_adding_sheet_eV": 1.814, "rigid_work_of_separation_J_per_m2": 5.171, "spacing_between_outer_planes_A": 1.596}, "cells": [{"contact_thickness": "4 planes", "contact_strains": [0.0024, 0.0024], "area_A2": 222.49, "weight": 0.5, "values": {"electron_barrier_eV": 0.875, "hole_barrier_eV": 1.537, "work_function_of_slab_underside_eV": 3.329, "vacuum_level_change_on_adding_sheet_eV": 1.789, "rigid_work_of_separation_J_per_m2": 5.147, "spacing_between_outer_planes_A": 1.588}, "largest_force_eV_per_A": 0.032, "structure_from_learned_potential": {"cell_A": [[16.029, 0.0, 0.0], [-8.014, 13.881, 0.0], [0.0, 0.0, 31.13]], "symbols": ["In", "In", "Se", "Se", "In", "In", "Se", "Se", "In", "In", "Se", "Se", "In", "In", "Se", "Se", "In", "In", "Se", "Se", "In", "In", "Se", "Se", "In", "In", "Se", "Se", "In", "In", "Se", "Se", "In", "In", "Se", "Se", "In", "In", "Se", "Se", "In", "In", "Se", "Se", "In", "In", "Se", "Se", "In", "In", "Se", "Se", "In", "In", "Se", "Se", "In", "In", "Se", "Se", "In", "In", "Se", "Se", "Y", "Y", "Y", "Y", "Y", "Y", "Y", "Y", "Y", "Y", "Y", "Y", "Y", "Y", "Y", "Y", "Y", "Y", "Y", "Y", "Y", "Y", "Y", "Y", "Y", "Y", "Y", "Y", "Y", "Y", "Y", "Y", "Y", "Y", "Y", "Y", "Y", "Y", "Y", "Y", "Y", "Y", "Y", "Y", "Y", "Y", "Y", "Y", "Y", "Y", "Y", "Y", "Y", "Y", "Y", "Y", "Y", "Y", "Y", "Y", "Y", "Y", "Y", "Y", "Y", "Y", "Y", "Y", "Y", "Y", "Y", "Y", "Y", "Y", "Y", "Y"], "positions_A": [[10.285, 2.373, 22.43], [11.091, 2.728, 19.668], [9.985, 4.68, 23.689], [10.815, 4.88, 14.787], [8.472, 5.67, 21.696], [9.877, 5.351, 19.147], [8.256, 8.023, 22.921], [7.257, 8.35, 17.43], [6.18, 9.174, 21.774], [5.586, 9.968, 19.094], [6.167, 11.439, 23.253], [7.015, 11.999, 17.171], [4.025, 12.733, 22.291], [4.649, 12.772, 19.49], [4.225, 14.995, 23.698], [2.924, 15.538, 17.062], [14.258, 2.503, 22.618], [13.83, 1.672, 19.834], [14.355, 4.645, 24.13], [16.202, 5.497, 17.403], [12.265, 5.626, 22.677], [13.64, 4.912, 20.242], [12.148, 8.195, 23.466], [12.876, 7.323, 17.629], [10.342, 9.178, 21.773], [10.362, 8.165, 19.03], [10.249, 11.582, 22.828], [10.275, 10.295, 17.288], [8.027, 12.683, 21.898], [8.072, 13.525, 19.218], [8.454, 15.012, 23.1], [6.345, 16.157, 17.155], [17.905, 2.299, 21.126], [17.461, 2.115, 18.163], [18.118, 4.479, 22.617], [19.926, 4.162, 17.356], [15.824, 5.742, 22.074], [17.575, 6.96, 19.448], [16.235, 8.134, 23.257], [16.117, 9.22, 17.406], [14.159, 9.277, 22.19], [14.06, 9.239, 19.272], [14.022, 11.644, 23.348], [13.393, 11.331, 17.693], [12.371, 12.736, 21.55], [10.886, 12.448, 19.079], [12.096, 15.212, 22.381], [11.961, 14.433, 17.336], [22.366, 2.347, 21.562], [24.283, 2.272, 19.506], [22.153, 4.756, 22.57], [23.745, 4.503, 17.51], [19.983, 5.895, 21.348], [21.458, 6.167, 18.794], [20.106, 8.038, 22.956], [19.556, 7.969, 17.453], [18.138, 9.379, 21.83], [17.228, 10.998, 19.56], [18.092, 11.497, 23.546], [18.95, 11.732, 17.385], [16.186, 12.818, 22.299], [14.731, 12.937, 19.656], [16.05, 15.207, 23.412], [15.819, 14.333, 17.442], [-4.597, 12.325, 15.546], [-4.189, 8.798, 15.47], [-1.207, 10.926, 15.391], [1.645, 13.312, 15.535], [-0.95, 7.307, 15.616], [2.166, 9.603, 15.555], [4.959, 11.848, 15.364], [-0.241, 3.72, 15.306], [2.494, 5.914, 15.725], [5.43, 8.058, 15.336], [8.306, 10.206, 15.424], [-0.005, 0.276, 15.75], [2.958, 2.277, 15.359], [5.815, 4.393, 15.355], [8.814, 6.577, 15.893], [6.071, 0.671, 15.363], [8.962, 2.806, 15.642], [12.544, 4.432, 17.385], [12.728, 1.57, 15.04], [-2.531, 12.664, 12.571], [-2.109, 9.01, 12.571], [0.844, 11.202, 12.571], [3.796, 13.394, 12.571], [1.265, 7.549, 12.571], [4.218, 9.741, 12.571], [7.171, 11.933, 12.571], [1.687, 3.896, 12.571], [4.64, 6.088, 12.571], [7.592, 8.28, 12.571], [-5.483, 10.472, 12.571], [2.109, 0.244, 12.571], [5.062, 2.435, 12.571], [8.014, 4.627, 12.571], [10.967, 6.819, 12.571], [8.436, 0.974, 12.571], [11.389, 3.166, 12.571], [-1.687, 5.358, 12.571], [14.763, 1.705, 12.571], [-4.64, 12.42, 9.726], [-4.218, 8.767, 9.726], [-1.265, 10.959, 9.726], [1.687, 13.15, 9.726], [-0.844, 7.306, 9.726], [2.109, 9.498, 9.726], [5.062, 11.689, 9.726], [-0.422, 3.653, 9.726], [2.531, 5.845, 9.726], [5.483, 8.036, 9.726], [8.436, 10.228, 9.726], [0.0, 0.0, 9.726], [2.953, 2.192, 9.726], [5.905, 4.384, 9.726], [8.858, 6.575, 9.726], [6.327, 0.731, 9.726], [9.28, 2.922, 9.726], [12.232, 5.114, 9.726], [12.654, 1.461, 9.726], [-2.531, 12.664, 7.0], [-2.109, 9.01, 7.0], [0.844, 11.202, 7.0], [3.796, 13.394, 7.0], [1.265, 7.549, 7.0], [4.218, 9.741, 7.0], [7.171, 11.933, 7.0], [1.687, 3.896, 7.0], [4.64, 6.088, 7.0], [7.592, 8.28, 7.0], [-5.483, 10.472, 7.0], [2.109, 0.244, 7.0], [5.062, 2.435, 7.0], [8.014, 4.627, 7.0], [10.967, 6.819, 7.0], [8.436, 0.974, 7.0], [11.389, 3.166, 7.0], [-1.687, 5.358, 7.0], [14.763, 1.705, 7.0]]}, "structure_after_dft": {"cell_A": [[16.029, 0.0, 0.0], [-8.014, 13.881, 0.0], [0.0, 0.0, 31.13]], "symbols": ["In", "In", "Se", "Se", "In", "In", "Se", "Se", "In", "In", "Se", "Se", "In", "In", "Se", "Se", "In", "In", "Se", "Se", "In", "In", "Se", "Se", "In", "In", "Se", "Se", "In", "In", "Se", "Se", "In", "In", "Se", "Se", "In", "In", "Se", "Se", "In", "In", "Se", "Se", "In", "In", "Se", "Se", "In", "In", "Se", "Se", "In", "In", "Se", "Se", "In", "In", "Se", "Se", "In", "In", "Se", "Se", "Y", "Y", "Y", "Y", "Y", "Y", "Y", "Y", "Y", "Y", "Y", "Y", "Y", "Y", "Y", "Y", "Y", "Y", "Y", "Y", "Y", "Y", "Y", "Y", "Y", "Y", "Y", "Y", "Y", "Y", "Y", "Y", "Y", "Y", "Y", "Y", "Y", "Y", "Y", "Y", "Y", "Y", "Y", "Y", "Y", "Y", "Y", "Y", "Y", "Y", "Y", "Y", "Y", "Y", "Y", "Y", "Y", "Y", "Y", "Y", "Y", "Y", "Y", "Y", "Y", "Y", "Y", "Y", "Y", "Y", "Y", "Y", "Y", "Y", "Y", "Y"], "positions_A": [[10.019, 1.594, 22.488], [10.615, 2.389, 19.868], [9.996, 4.116, 23.191], [11.246, 4.909, 14.929], [8.086, 5.055, 21.543], [9.526, 5.071, 19.129], [8.019, 7.405, 22.776], [7.23, 8.152, 17.548], [5.85, 8.446, 21.776], [5.209, 9.671, 19.311], [5.901, 10.799, 23.14], [6.693, 11.855, 17.236], [3.724, 12.074, 22.284], [4.48, 12.521, 19.534], [3.938, 14.274, 23.798], [2.73, 15.496, 17.13], [13.965, 1.672, 22.568], [13.403, 1.438, 19.811], [13.823, 4.113, 23.475], [16.406, 5.45, 17.467], [12.043, 4.956, 21.532], [14.677, 4.442, 19.755], [11.798, 7.374, 22.724], [13.053, 6.853, 17.484], [9.896, 8.539, 21.248], [10.029, 7.995, 18.438], [9.855, 10.723, 22.776], [9.952, 11.276, 17.231], [7.789, 12.085, 21.839], [7.661, 13.408, 19.359], [8.168, 14.348, 23.239], [6.296, 16.006, 17.162], [17.804, 1.746, 21.48], [17.416, 1.894, 18.501], [18.044, 3.852, 23.106], [19.977, 4.112, 17.393], [15.95, 5.097, 22.173], [17.867, 6.561, 19.644], [15.938, 7.474, 23.321], [16.266, 9.192, 17.49], [13.973, 8.535, 21.989], [14.217, 8.617, 19.154], [13.842, 10.881, 23.13], [13.066, 10.635, 17.771], [11.898, 12.039, 21.772], [10.64, 12.889, 19.314], [11.858, 14.467, 22.804], [12.253, 14.33, 17.456], [21.968, 1.481, 21.484], [23.842, 1.716, 19.241], [21.937, 3.932, 22.521], [23.611, 4.004, 17.36], [19.749, 5.161, 21.528], [21.559, 5.908, 19.122], [19.903, 7.334, 23.112], [19.62, 7.896, 17.62], [17.922, 8.623, 21.917], [17.682, 10.735, 19.742], [17.772, 10.822, 23.467], [19.045, 11.676, 17.289], [15.946, 12.008, 21.867], [14.01, 12.708, 19.574], [15.8, 14.321, 23.174], [15.739, 13.3, 17.422], [-4.484, 12.482, 15.404], [-4.215, 8.874, 15.866], [-1.156, 11.015, 15.661], [1.74, 13.361, 15.478], [-0.846, 7.303, 15.617], [2.199, 9.551, 15.559], [4.946, 11.723, 15.23], [-0.222, 3.635, 15.404], [2.59, 5.875, 15.715], [5.42, 8.006, 15.428], [8.297, 10.03, 15.598], [0.111, 0.009, 16.015], [3.01, 2.199, 15.545], [5.806, 4.4, 15.295], [8.894, 6.354, 16.027], [6.296, 0.766, 15.411], [9.152, 2.941, 15.319], [12.24, 4.14, 17.874], [12.651, 1.522, 15.121], [-2.531, 12.664, 12.598], [-2.109, 9.01, 12.598], [0.844, 11.202, 12.598], [3.796, 13.394, 12.598], [1.265, 7.549, 12.598], [4.218, 9.741, 12.598], [7.171, 11.933, 12.598], [1.687, 3.896, 12.598], [4.64, 6.088, 12.598], [7.592, 8.28, 12.598], [-5.483, 10.472, 12.598], [2.109, 0.244, 12.598], [5.062, 2.435, 12.598], [8.014, 4.627, 12.598], [10.967, 6.819, 12.598], [8.436, 0.974, 12.598], [11.389, 3.166, 12.598], [-1.687, 5.358, 12.598], [14.763, 1.705, 12.598], [-4.64, 12.42, 9.762], [-4.218, 8.767, 9.762], [-1.265, 10.959, 9.762], [1.687, 13.15, 9.762], [-0.844, 7.306, 9.762], [2.109, 9.498, 9.762], [5.062, 11.689, 9.762], [-0.422, 3.653, 9.762], [2.531, 5.845, 9.762], [5.483, 8.036, 9.762], [8.436, 10.228, 9.762], [0.0, 0.0, 9.762], [2.953, 2.192, 9.762], [5.905, 4.384, 9.762], [8.858, 6.575, 9.762], [6.327, 0.731, 9.762], [9.28, 2.922, 9.762], [12.232, 5.114, 9.762], [12.654, 1.461, 9.762], [-2.531, 12.664, 6.972], [-2.109, 9.01, 6.972], [0.844, 11.202, 6.972], [3.796, 13.394, 6.972], [1.265, 7.549, 6.972], [4.218, 9.741, 6.972], [7.171, 11.933, 6.972], [1.687, 3.896, 6.972], [4.64, 6.088, 6.972], [7.592, 8.28, 6.972], [-5.483, 10.472, 6.972], [2.109, 0.244, 6.972], [5.062, 2.435, 6.972], [8.014, 4.627, 6.972], [10.967, 6.819, 6.972], [8.436, 0.974, 6.972], [11.389, 3.166, 6.972], [-1.687, 5.358, 6.972], [14.763, 1.705, 6.972]]}}, {"contact_thickness": "5 planes", "contact_strains": [0.0024, 0.0024], "area_A2": 222.49, "weight": 0.5, "values": {"electron_barrier_eV": 0.886, "hole_barrier_eV": 1.526, "work_function_of_slab_underside_eV": 3.322, "vacuum_level_change_on_adding_sheet_eV": 1.838, "rigid_work_of_separation_J_per_m2": 5.195, "spacing_between_outer_planes_A": 1.605}, "largest_force_eV_per_A": 0.092, "structure_from_learned_potential": {"cell_A": [[16.029, 0.0, 0.0], [-8.014, 13.881, 0.0], [0.0, 0.0, 33.953]], "symbols": ["In", "In", "Se", "Se", "In", "In", "Se", "Se", "In", "In", "Se", "Se", "In", "In", "Se", "Se", "In", "In", "Se", "Se", "In", "In", "Se", "Se", "In", "In", "Se", "Se", "In", "In", "Se", "Se", "In", "In", "Se", "Se", "In", "In", "Se", "Se", "In", "In", "Se", "Se", "In", "In", "Se", "Se", "In", "In", "Se", "Se", "In", "In", "Se", "Se", "In", "In", "Se", "Se", "In", "In", "Se", "Se", "Y", "Y", "Y", "Y", "Y", "Y", "Y", "Y", "Y", "Y", "Y", "Y", "Y", "Y", "Y", "Y", "Y", "Y", "Y", "Y", "Y", "Y", "Y", "Y", "Y", "Y", "Y", "Y", "Y", "Y", "Y", "Y", "Y", "Y", "Y", "Y", "Y", "Y", "Y", "Y", "Y", "Y", "Y", "Y", "Y", "Y", "Y", "Y", "Y", "Y", "Y", "Y", "Y", "Y", "Y", "Y", "Y", "Y", "Y", "Y", "Y", "Y", "Y", "Y", "Y", "Y", "Y", "Y", "Y", "Y", "Y", "Y", "Y", "Y", "Y", "Y", "Y", "Y", "Y", "Y", "Y", "Y", "Y", "Y", "Y", "Y", "Y", "Y", "Y", "Y", "Y", "Y", "Y", "Y", "Y"], "positions_A": [[10.312, 2.326, 25.347], [11.103, 2.725, 22.649], [10.026, 4.655, 26.537], [10.74, 4.908, 17.626], [8.476, 5.63, 24.548], [9.81, 5.281, 22.021], [8.293, 7.974, 25.757], [7.212, 8.354, 20.278], [6.181, 9.124, 24.647], [5.586, 9.935, 21.938], [6.201, 11.378, 26.136], [7.025, 11.984, 20.047], [4.048, 12.664, 25.198], [4.622, 12.783, 22.374], [4.235, 14.93, 26.608], [2.939, 15.646, 20.0], [14.25, 2.423, 25.467], [13.838, 1.659, 22.644], [14.315, 4.604, 26.953], [16.245, 5.484, 20.268], [12.279, 5.591, 25.487], [13.7, 4.89, 23.068], [12.152, 8.142, 26.308], [12.898, 7.24, 20.46], [10.371, 9.133, 24.59], [10.336, 8.093, 21.852], [10.24, 11.512, 25.721], [10.244, 10.212, 20.148], [8.04, 12.641, 24.758], [8.073, 13.496, 22.085], [8.468, 14.972, 25.964], [6.336, 16.144, 19.999], [17.934, 2.271, 24.002], [17.417, 2.095, 21.043], [18.102, 4.458, 25.501], [19.907, 4.14, 20.224], [15.827, 5.699, 24.931], [17.584, 6.98, 22.312], [16.224, 8.066, 26.146], [16.115, 9.254, 20.271], [14.17, 9.24, 25.065], [14.041, 9.162, 22.128], [14.074, 11.65, 26.138], [13.358, 11.273, 20.53], [12.311, 12.715, 24.45], [10.873, 12.378, 21.962], [12.103, 15.197, 25.297], [11.921, 14.393, 20.209], [22.371, 2.289, 24.422], [24.239, 2.216, 22.313], [22.179, 4.705, 25.422], [23.726, 4.417, 20.349], [19.977, 5.861, 24.215], [21.427, 6.131, 21.629], [20.114, 7.987, 25.845], [19.558, 7.98, 20.317], [18.13, 9.337, 24.743], [17.221, 11.017, 22.488], [18.1, 11.44, 26.459], [18.922, 11.765, 20.262], [16.274, 12.756, 25.066], [14.658, 12.989, 22.425], [16.084, 15.124, 26.227], [15.851, 14.296, 20.275], [-4.611, 12.28, 18.438], [-4.202, 8.762, 18.341], [-1.212, 10.923, 18.241], [1.676, 13.339, 18.353], [-0.94, 7.298, 18.497], [2.155, 9.604, 18.429], [4.944, 11.835, 18.264], [-0.234, 3.726, 18.163], [2.521, 5.906, 18.57], [5.41, 8.036, 18.179], [8.287, 10.212, 18.259], [-0.014, 0.267, 18.625], [2.97, 2.255, 18.229], [5.813, 4.383, 18.229], [8.783, 6.592, 18.83], [6.071, 0.65, 18.24], [8.973, 2.821, 18.431], [12.517, 4.377, 20.212], [12.707, 1.466, 17.933], [-2.531, 12.664, 15.433], [-2.109, 9.01, 15.433], [0.844, 11.202, 15.433], [3.796, 13.394, 15.433], [1.265, 7.549, 15.433], [4.218, 9.741, 15.433], [7.171, 11.933, 15.433], [1.687, 3.896, 15.433], [4.64, 6.088, 15.433], [7.592, 8.28, 15.433], [-5.483, 10.472, 15.433], [2.109, 0.244, 15.433], [5.062, 2.435, 15.433], [8.014, 4.627, 15.433], [10.967, 6.819, 15.433], [8.436, 0.974, 15.433], [11.389, 3.166, 15.433], [-1.687, 5.358, 15.433], [14.763, 1.705, 15.433], [-4.64, 12.42, 12.582], [-4.218, 8.767, 12.582], [-1.265, 10.959, 12.582], [1.687, 13.15, 12.582], [-0.844, 7.306, 12.582], [2.109, 9.498, 12.582], [5.062, 11.689, 12.582], [-0.422, 3.653, 12.582], [2.531, 5.845, 12.582], [5.483, 8.036, 12.582], [8.436, 10.228, 12.582], [0.0, 0.0, 12.582], [2.953, 2.192, 12.582], [5.905, 4.384, 12.582], [8.858, 6.575, 12.582], [6.327, 0.731, 12.582], [9.28, 2.922, 12.582], [12.232, 5.114, 12.582], [12.654, 1.461, 12.582], [-2.531, 12.664, 9.724], [-2.109, 9.01, 9.724], [0.844, 11.202, 9.724], [3.796, 13.394, 9.724], [1.265, 7.549, 9.724], [4.218, 9.741, 9.724], [7.171, 11.933, 9.724], [1.687, 3.896, 9.724], [4.64, 6.088, 9.724], [7.592, 8.28, 9.724], [-5.483, 10.472, 9.724], [2.109, 0.244, 9.724], [5.062, 2.435, 9.724], [8.014, 4.627, 9.724], [10.967, 6.819, 9.724], [8.436, 0.974, 9.724], [11.389, 3.166, 9.724], [-1.687, 5.358, 9.724], [14.763, 1.705, 9.724], [-4.64, 12.42, 7.0], [-4.218, 8.767, 7.0], [-1.265, 10.959, 7.0], [1.687, 13.15, 7.0], [-0.844, 7.306, 7.0], [2.109, 9.498, 7.0], [5.062, 11.689, 7.0], [-0.422, 3.653, 7.0], [2.531, 5.845, 7.0], [5.483, 8.036, 7.0], [8.436, 10.228, 7.0], [0.0, 0.0, 7.0], [2.953, 2.192, 7.0], [5.905, 4.384, 7.0], [8.858, 6.575, 7.0], [6.327, 0.731, 7.0], [9.28, 2.922, 7.0], [12.232, 5.114, 7.0], [12.654, 1.461, 7.0]]}, "structure_after_dft": {"cell_A": [[16.029, 0.0, 0.0], [-8.014, 13.881, 0.0], [0.0, 0.0, 33.953]], "symbols": ["In", "In", "Se", "Se", "In", "In", "Se", "Se", "In", "In", "Se", "Se", "In", "In", "Se", "Se", "In", "In", "Se", "Se", "In", "In", "Se", "Se", "In", "In", "Se", "Se", "In", "In", "Se", "Se", "In", "In", "Se", "Se", "In", "In", "Se", "Se", "In", "In", "Se", "Se", "In", "In", "Se", "Se", "In", "In", "Se", "Se", "In", "In", "Se", "Se", "In", "In", "Se", "Se", "In", "In", "Se", "Se", "Y", "Y", "Y", "Y", "Y", "Y", "Y", "Y", "Y", "Y", "Y", "Y", "Y", "Y", "Y", "Y", "Y", "Y", "Y", "Y", "Y", "Y", "Y", "Y", "Y", "Y", "Y", "Y", "Y", "Y", "Y", "Y", "Y", "Y", "Y", "Y", "Y", "Y", "Y", "Y", "Y", "Y", "Y", "Y", "Y", "Y", "Y", "Y", "Y", "Y", "Y", "Y", "Y", "Y", "Y", "Y", "Y", "Y", "Y", "Y", "Y", "Y", "Y", "Y", "Y", "Y", "Y", "Y", "Y", "Y", "Y", "Y", "Y", "Y", "Y", "Y", "Y", "Y", "Y", "Y", "Y", "Y", "Y", "Y", "Y", "Y", "Y", "Y", "Y", "Y", "Y", "Y", "Y", "Y", "Y"], "positions_A": [[10.012, 1.767, 25.293], [11.135, 3.068, 23.012], [9.642, 4.082, 26.551], [10.845, 5.022, 17.653], [8.171, 5.054, 24.504], [9.53, 5.233, 21.983], [7.967, 7.444, 25.651], [7.126, 8.312, 20.438], [5.774, 8.447, 24.675], [5.193, 9.563, 22.166], [5.86, 10.813, 25.996], [6.549, 12.014, 20.027], [3.673, 12.064, 25.104], [4.426, 12.359, 22.346], [3.914, 14.302, 26.534], [2.694, 15.468, 19.972], [13.979, 1.726, 25.39], [13.33, 1.236, 22.607], [13.939, 3.963, 26.792], [16.337, 5.404, 20.331], [11.898, 4.816, 25.275], [14.036, 4.55, 22.701], [11.727, 7.438, 25.712], [12.932, 6.863, 20.262], [9.853, 8.54, 24.108], [9.956, 8.113, 21.25], [9.852, 10.734, 25.63], [9.802, 11.422, 20.046], [7.762, 12.046, 24.656], [7.745, 13.401, 22.193], [8.171, 14.332, 26.004], [6.293, 16.011, 20.122], [17.807, 1.738, 24.255], [17.463, 1.948, 21.293], [17.893, 3.882, 25.828], [19.927, 4.072, 20.257], [15.669, 5.032, 25.0], [17.843, 6.56, 22.399], [15.838, 7.438, 26.124], [16.158, 9.151, 20.35], [13.89, 8.538, 24.816], [14.033, 8.675, 21.955], [13.838, 10.884, 25.978], [12.936, 10.659, 20.502], [11.904, 12.064, 24.658], [10.692, 12.829, 22.178], [11.885, 14.527, 25.569], [12.163, 14.324, 20.283], [22.009, 1.458, 24.125], [24.409, 1.681, 22.147], [21.895, 3.908, 25.166], [23.654, 4.021, 20.268], [19.655, 5.167, 24.313], [21.572, 5.837, 21.98], [19.822, 7.294, 25.955], [19.55, 7.868, 20.456], [17.837, 8.56, 24.739], [17.592, 10.64, 22.538], [17.728, 10.785, 26.27], [18.973, 11.621, 20.115], [15.928, 12.004, 24.679], [14.044, 12.808, 22.394], [15.829, 14.357, 25.897], [15.689, 13.23, 20.235], [-4.492, 12.432, 18.234], [-4.294, 8.845, 18.614], [-1.202, 10.96, 18.449], [1.687, 13.299, 18.291], [-0.908, 7.23, 18.476], [2.12, 9.487, 18.405], [4.871, 11.609, 18.033], [-0.266, 3.569, 18.275], [2.53, 5.827, 18.566], [5.364, 7.981, 18.27], [8.22, 10.061, 18.424], [0.201, -0.029, 18.859], [2.998, 2.186, 18.328], [5.784, 4.352, 18.207], [8.694, 6.422, 18.928], [6.249, 0.71, 18.262], [9.097, 2.871, 18.164], [12.187, 4.11, 20.242], [12.734, 1.23, 18.051], [-2.531, 12.664, 15.449], [-2.109, 9.01, 15.449], [0.844, 11.202, 15.449], [3.796, 13.394, 15.449], [1.265, 7.549, 15.449], [4.218, 9.741, 15.449], [7.171, 11.933, 15.449], [1.687, 3.896, 15.449], [4.64, 6.088, 15.449], [7.592, 8.28, 15.449], [-5.483, 10.472, 15.449], [2.109, 0.244, 15.449], [5.062, 2.435, 15.449], [8.014, 4.627, 15.449], [10.967, 6.819, 15.449], [8.436, 0.974, 15.449], [11.389, 3.166, 15.449], [-1.687, 5.358, 15.449], [14.763, 1.705, 15.449], [-4.64, 12.42, 12.626], [-4.218, 8.767, 12.626], [-1.265, 10.959, 12.626], [1.687, 13.15, 12.626], [-0.844, 7.306, 12.626], [2.109, 9.498, 12.626], [5.062, 11.689, 12.626], [-0.422, 3.653, 12.626], [2.531, 5.845, 12.626], [5.483, 8.036, 12.626], [8.436, 10.228, 12.626], [0.0, 0.0, 12.626], [2.953, 2.192, 12.626], [5.905, 4.384, 12.626], [8.858, 6.575, 12.626], [6.327, 0.731, 12.626], [9.28, 2.922, 12.626], [12.232, 5.114, 12.626], [12.654, 1.461, 12.626], [-2.531, 12.664, 9.772], [-2.109, 9.01, 9.772], [0.844, 11.202, 9.772], [3.796, 13.394, 9.772], [1.265, 7.549, 9.772], [4.218, 9.741, 9.772], [7.171, 11.933, 9.772], [1.687, 3.896, 9.772], [4.64, 6.088, 9.772], [7.592, 8.28, 9.772], [-5.483, 10.472, 9.772], [2.109, 0.244, 9.772], [5.062, 2.435, 9.772], [8.014, 4.627, 9.772], [10.967, 6.819, 9.772], [8.436, 0.974, 9.772], [11.389, 3.166, 9.772], [-1.687, 5.358, 9.772], [14.763, 1.705, 9.772], [-4.64, 12.42, 6.992], [-4.218, 8.767, 6.992], [-1.265, 10.959, 6.992], [1.687, 13.15, 6.992], [-0.844, 7.306, 6.992], [2.109, 9.498, 6.992], [5.062, 11.689, 6.992], [-0.422, 3.653, 6.992], [2.531, 5.845, 6.992], [5.483, 8.036, 6.992], [8.436, 10.228, 6.992], [0.0, 0.0, 6.992], [2.953, 2.192, 6.992], [5.905, 4.384, 6.992], [8.858, 6.575, 6.992], [6.327, 0.731, 6.992], [9.28, 2.922, 6.992], [12.232, 5.114, 6.992], [12.654, 1.461, 6.992]]}}], "notes_on_the_results": {"notes": ["in the first cell, the contact's top atoms have rearranged, by up to 2.40 Å over the learned potential's relaxation and DFT's, while the slab's underside was held flat, so the barriers and the step in the vacuum level include any change that this makes in the contact", "in the first cell, the atoms of the sheet's lowest plane lie from −0.73 to 2.11 Å over the contact's top plane, and the barriers are means over places that differ by up to 0.54 eV", "in the second cell, the contact's top atoms have rearranged, by up to 1.99 Å over the learned potential's relaxation and DFT's, while the slab's underside was held flat, so the barriers and the step in the vacuum level include any change that this makes in the contact", "in the second cell, the atoms of the sheet's lowest plane lie from −0.82 to 2.02 Å over the contact's top plane, and the barriers are means over places that differ by up to 0.60 eV", "a bond in the sheet has changed by over 10%, so the barriers only say where the free sheet's edges would lie"]}, "run_times": ["starting structure from the learned potential PET-MAD, 2 runs (140 to 159 atoms): 122 to 175 s each on 16 vCPUs (AMD EPYC, Intel Xeon).", "r²SCAN+rVV10 relaxation in our DFT code, 5 runs (140 to 159 atoms): 2,734 to 5,785 s each on 60 vCPUs (AMD EPYC, Intel Xeon).", "r²SCAN+rVV10 single point in our DFT code, 2 runs (140 to 159 atoms): 323 to 417 s each on 60 vCPUs (AMD EPYC, Intel Xeon).", "r²SCAN+rVV10 single points on the whole and its two parts in our DFT code, 2 runs (140 to 159 atoms): 430 to 842 s each on 60 vCPUs (Intel Xeon)."]}